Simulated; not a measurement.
{"formula": "Na3OsO4(OH)2", "space_group": "P2_1/m", "property": "dielectric response", "method": {"name": "r²SCAN finite displacements for the vibrations and the Born charges, by forces and Berry phases, and HSE06 perturbation theory for the electronic permittivity, at 0 K, in its magnetic order", "program": "dft", "known_error": "In our tests of this method on magnetic insulators in which HSE06 gave a value, most of them with a U, the electronic permittivity was typically 5% from the measured one (12 crystals, whose mean errors reached 10%), and the static one typically 7% (15, many measured at room temperature, whose mean errors reached 21%), but no tested crystal was molecular or hydrogen-bonded or had a moment on a 4d or 5d metal."}, "notes": ["Perturbation theory here doesn't take r²SCAN with spin, so the electronic permittivity is HSE06's, on the same structure.", "Harmonic stretches of bonds to H lie several per cent above the real ones.", "Any group that turns in the real crystal, and would add to the static permittivity, is held here in one orientation.", "The indices and the reflectance, at normal incidence, hold well below the gap and above the vibrations, and the polarisability is by Clausius and Mossotti's relation. A single permittivity is a mean over directions, and the single index and the reflectance follow from the mean electronic permittivity. The principal indices are listed lowest first, and the birefringence is their spread.", "Tensors have x along a and y in the plane of a and b, and a Born tensor is that of the atom at its site's listed position, with a row for each direction of the field. An element's sites are numbered in the structure's order.", "The listed frequencies are harmonic, at Γ and transverse, with each degenerate set given once. Stability away from Γ wasn't calculated.", "The values leave out spin–orbit coupling.", "The remaining notes are on the crystal's structure and ground state.", "The magnetic orders were compared without spin–orbit coupling, which is strong on Os, and can change which is lowest.", "r²SCAN can choose the wrong magnetic order, or give one to a crystal that really has none."], "caution": "Some of these results are doubtful; see the notes after them.", "values": {"static_permittivity": 7.92, "electronic_permittivity": 2.98, "ionic_permittivity": 4.94, "refractive_index": 1.73, "principal_refractive_indices": [1.674, 1.731, 1.771], "birefringence": 0.097, "reflectance_below_the_gap": 0.071, "electronic_polarisability_Å3_per_formula_unit": 13.0, "static_permittivity_tensor": [[5.99, 0, -0.43], [0, 10.1, 0], [-0.43, 0, 7.68]], "electronic_permittivity_tensor": [[2.83, 0, 0.07], [0, 3.14, 0], [0.07, 0, 2.97]], "born_charges_e": [{"site": "Na1", "mean": 1.12, "tensor": [[1.15, 0, -0.21], [0, 0.87, 0], [0.03, 0, 1.34]]}, {"site": "Na2", "mean": 1.15, "tensor": [[1.14, 0.11, 0.18], [0.19, 1.14, 0.08], [-0.02, 0.12, 1.16]]}, {"site": "Os", "mean": 4.56, "tensor": [[4.45, 0, 0.28], [0, 4.75, 0], [0.27, 0, 4.49]]}, {"site": "O1", "mean": -1.38, "tensor": [[-2.34, 0, -0.85], [0, -0.69, 0], [-0.77, 0, -1.1]]}, {"site": "O2", "mean": -1.53, "tensor": [[-1.58, 0, -1.17], [0, -0.82, 0], [-1.23, 0, -2.19]]}, {"site": "O3", "mean": -1.37, "tensor": [[-1.04, -0.28, 0.33], [-0.53, -1.74, 0.28], [0.31, 0.53, -1.33]]}, {"site": "O4", "mean": -1.62, "tensor": [[-1.29, 0.46, 0.45], [0.66, -2.14, -1.01], [0.45, -0.69, -1.45]]}, {"site": "H", "mean": 0.46, "tensor": [[0.35, 0.12, 0.02], [0.36, 0.68, 0.34], [0.11, 0.22, 0.34]]}], "infrared_active_frequencies_cm-1": [78, 89, 125, 146, 158, 163, 164, 194, 224, 231, 233, 241, 285, 288, 305, 347, 349, 355, 392, 416, 417, 424, 428, 727, 761, 773, 774, 801, 858, 994, 1012, 3562, 3580], "permittivity_that_each_adds": [0.32, 1.07, 0.34, 0.0, 0.8, 0.28, 0.12, 0.01, 0.02, 0.12, 0.14, 0.07, 0.08, 0.06, 0.13, 0.22, 0.19, 0.14, 0.14, 0.0, 0.0, 0.02, 0.06, 0.2, 0.05, 0.19, 0.01, 0.1, 0.0, 0.02, 0.01, 0.01, 0.0], "other_optical_frequencies_cm-1": [57, 79, 86, 105, 108, 145, 145, 176, 182, 193, 198, 211, 212, 224, 243, 273, 279, 310, 344, 370, 383, 386, 415, 416, 435, 437, 761, 776, 788, 797, 807, 865, 1023, 1031, 3561, 3561], "highest_polar_longitudinal_frequency_cm-1": 3589}, "structure": {"cell": {"a": 5.72, "b": 9.213, "c": 5.906, "beta": 118.01}, "sites": [["Na", "2e", 0.0179, 0.25, 0.4799], ["Na", "4f", 0.4542, 0.0726, 0.2492], ["Os", "2e", 0.7824, 0.25, 0.8789], ["O", "2e", 0.1322, 0.25, 0.0166], ["O", "2e", 0.4634, 0.25, 0.6077], ["O", "4f", 0.1776, 0.5821, 0.3541], ["O", "4f", 0.2572, 0.6085, 0.9283], ["H", "4f", 0.0149, 0.5288, 0.2505]], "relaxed_in": "r²SCAN", "starting_structure": "a measured one from the Crystallography Open Database"}, "ground_state": {"method": "r²SCAN", "program": "dft", "energy_above_hull_meV_per_atom": 0, "magnetic_order": "antiferromagnetic"}, "notes_on_the_results": {"notes": ["Of the 4.94 that the ions add to the mean permittivity, 1.07 comes from the vibration at 89 cm⁻¹ (kinetic energy 53% Na and 42% O) and 0.80 from that at 158 cm⁻¹ (71% Na and 22% O). The lowest vibration that adds 0.1 or more is at 78 cm⁻¹ (62% O and 36% Na), and adds 0.32. The polar vibrations' mean frequency, weighted by what each adds and taken over inverse squares, is 135 cm⁻¹.", "The lowest optical vibration's kinetic energy is 61% Os and 31% O, and the highest one's 94% H.", "Where the gap without exact exchange is narrow or closed, as it is here, HSE06's electronic permittivity can be far off.", "The structure's symmetry forbids piezoelectricity.", "For comparison, the crystal was relaxed again and calculated wholly in PBEsol, with a U of 2.5 eV on Os. Its volume there is the same. Its gap on the k-mesh is then 0.97 eV. That gives a mean electronic permittivity of 3.68 and a static one of 9.18, with the lowest vibration at 52 cm⁻¹. That relaxation, and any run in PBEsol with phonons or Berry phases, count in this record's times, but not in its values.", "The remaining notes are on the crystal's structure and ground state.", "Without a U, the gap in r²SCAN of a compound with moments on an open d shell can be several times too narrow."]}, "run_times": {"this_property": ["r²SCAN finite-difference Γ-point phonons with their ground state (48 atoms, 54 k-points, spin-polarised): 14 min on 16 vCPUs (AMD EPYC).", "r²SCAN single point with Berry-phase polarisation, 41 runs (48 atoms, 112 k-points, spin-polarised): 17 s to 6.5 min each on 16 vCPUs, summing to 76 min.", "HSE06 single point (48 atoms, 16 k-points, spin-polarised): 2.0 min on 16 vCPUs (Intel Xeon).", "HSE06 DFPT permittivity and Born charges with their ground state (48 atoms, 16 k-points, further k-points of its own for the field's response, spin-polarised): 9.2 min on 32 vCPUs (AMD EPYC).", "PBEsol+U single point, 4 runs (48 atoms, spin-polarised): from 11 s (24 k-points) to 32 s (96 k-points) on 16 vCPUs, summing to 72 s.", "PBEsol+U search for the lowest filling of the orbitals (48 atoms, 6 k-points, spin-polarised, light settings): 31 s on 4 vCPUs (Intel Xeon).", "PBEsol+U relaxation (48 atoms, 40 k-points, spin-polarised, 9 steps): 43 s on 16 vCPUs (AMD EPYC).", "PBEsol+U single point with band energies, 3 runs (48 atoms, 72 k-points, spin-polarised): from 24 s (bands at 48 k-points) to 59 s (bands at 15 k-points) on 16 vCPUs, summing to 2.4 min.", "PBEsol+U DFPT Γ-point phonons, permittivity and Born charges with their ground state (48 atoms, 54 k-points, further k-points of its own for the field's response, spin-polarised): 7.0 min on 16 vCPUs (AMD EPYC).", "PBEsol+U DFPT Γ-point phonons with their ground state (48 atoms, 168 k-points, spin-polarised): 21 min on 16 vCPUs (AMD EPYC).", "Together these used 38 vCPU-hours."]}}